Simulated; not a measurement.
{"formula": "MnAl2I2Br6", "space_group": "C2/m", "property": "electric field gradients and quadrupole couplings", "method": {"name": "r²SCAN+U+rVV10 (U = 1.7 eV on Mn)", "program": "dft", "known_error": "In our tests on 74 crystals, none a known magnet or with a U, 83 quadrupole couplings lay typically 10% from the measured ones, but small ones can be far off, and in four salts with nearly degenerate d orbitals Fe's Mössbauer splittings were mostly 1.6 to 3 times too large."}, "notes": ["The gradients are for atoms at rest. Vzz is the tensor's principal value of largest size. A coupling is the size of eQVzz/h, for the isotope's tabulated quadrupole moment Q (Stone, IAEA, INDC(NDS)-0833, 2021). A site's number counts its element's sites in the structure's order.", "Spin–orbit coupling is left out, which can move the gradients at and beside I. In our tests it moved some heavy elements' by next to nothing, and Bi's in Bi₂Se₃ by over half.", "The gradients are those of the magnetic state, whose order, uneven filling of the orbitals or slight distortion can give a site a gradient or an asymmetry that the structure's symmetry forbids. Where it makes a site's atoms differ, the largest is given. An NQR line leaves out the hyperfine field of that order, which would split it.", "The remaining notes are on the crystal's structure and ground state.", "In our tests on five chlorides and bromides, the gap in r²SCAN with a U was up to 1.5 eV too narrow.", "With spin–orbit coupling a gap in r²SCAN+U+rVV10 is usually too narrow, so it needn't be nearer the real one than the gap without.", "r²SCAN+U+rVV10 can choose the wrong magnetic order, or give one to a crystal that really has none."], "caution": "Some of these results are doubtful; see the notes after them.", "structure": {"cell": {"a": 12.808, "b": 9.107, "c": 6.289, "beta": 93.19}, "sites": [["Mn", "2a", 0, 0, 0], ["Al", "4i", 0.1889, 0, 0.63], ["I", "4i", 0.3767, 0, 0.7505], ["Br", "4i", 0.1801, 0, 0.2591], ["Br", "8j", 0.0949, 0.1986, 0.7595]], "relaxed_in": "r²SCAN+U+rVV10 (U = 1.7 eV on Mn)", "starting_structure": "a calculated one from the Open Quantum Materials Database"}, "values": {"sites": {"Mn": {"Vzz_1e21_V_per_m2": 1.58, "asymmetry": 0.67, "isotope": "55Mn", "quadrupole_coupling_size_MHz": 12.6, "highest_NQR_line_MHz": 3.52}, "Al": {"Vzz_1e21_V_per_m2": -1.25, "asymmetry": 0.46, "isotope": "27Al", "quadrupole_coupling_size_MHz": 4.41, "highest_NQR_line_MHz": 1.27}, "I": {"Vzz_1e21_V_per_m2": 51.0, "asymmetry": 0.06, "isotope": "127I", "quadrupole_coupling_size_MHz": 848, "highest_NQR_line_MHz": 254}, "Br1": {"Vzz_1e21_V_per_m2": 28.4, "asymmetry": 0.41, "Vzz_axis": "towards a neighbouring Al", "isotope": "79Br", "quadrupole_coupling_size_MHz": 212, "highest_NQR_line_MHz": 109}, "Br2": {"Vzz_1e21_V_per_m2": -22.9, "asymmetry": 0.92, "Vzz_axis": "at 90° to its shortest bond (to Al)", "isotope": "79Br", "quadrupole_coupling_size_MHz": 171, "highest_NQR_line_MHz": 96.8}}}, "ground_state": {"method": "r²SCAN+U+rVV10", "program": "dft", "energy_above_hull_meV_per_atom": 9, "magnetic_order": "antiferromagnetic", "kind_of_order_is_decided_in_this_method": false}, "notes_on_the_results": {"notes": ["By Löwdin's projections, Br1's p orbital along the axis of Vzz holds 1.64 electrons, and the two across it 1.89 each on average; Br2's p orbital along the axis of Vzz holds 1.92 electrons, and the two across it 1.74 each on average. These counts move charge from anions to cations, so they compare only between sites with like neighbours, and to about 0.03 electron. In our tests such counts followed large changes of a gradient, but not always those of about 10%.", "Where the asymmetry is near 1, Vzz's sign and axis say little.", "The remaining notes are on the crystal's structure and ground state.", "The magnetic order is undecided, since the lowest states are too close to rank with confidence.", "The gap depends on the order: in r²SCAN+U+rVV10 and on the same k-points, another state, with a net moment of 5.0 μB per formula unit, has a gap that is 0.16 eV narrower."]}, "run_times": {"this_property": ["r²SCAN+U+rVV10 single point with electric field gradients (22 atoms, 4×4×4 k-mesh, spin-polarised): 48 s on 16 vCPUs (AMD EPYC).", "r²SCAN+U+rVV10 single point (22 atoms, 4×4×4 k-mesh, spin-polarised): 63 s on 16 vCPUs (AMD EPYC).", "Together these used 30 vCPU-minutes."]}}